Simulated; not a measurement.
{"formula": "Cs2AgCaBr5", "space_group": "Cmc2_1", "property": "Bader charges", "method": {"name": "r²SCAN+rVV10, with Bader's analysis of the density", "program": "our DFT code", "known_error": "In our tests on over 100 crystals, our DFT code's and VASP's mean charges of an element differed by 0.01 e in the median, and by about 0.3 e at most, in perchlorates, where our DFT code's match a calculation with all the electrons."}, "notes": ["Sites are numbered by element in the order of the structure's list, and are given only where an element's atoms differ by 0.05 e or more.", "A Bader charge is not an oxidation state: in a salt it's usually smaller, and in an alloy it also counts how the atoms share the space.", "Our own script averages the atoms' charges, and gives any maximum of the density on a bond between two like atoms of a non-metal or metalloid to those atoms.", "The remaining notes are on the crystal's structure and ground state.", "r²SCAN+rVV10 puts Cu's and Ag's filled d levels too high, so such a compound's gap is typically 1 to 2 eV too narrow, and can close."], "values": {"mean_charges_e": {"Cs": 0.84, "Ag": 0.45, "Ca": 1.57, "Br": -0.74}, "charges_of_unlike_sites_e": {"Br1": -0.63, "Br2": -0.8, "Br3": -0.78, "Br4": -0.8, "Br5": -0.68}, "mean_basin_volumes_Å3": {"Cs": 37.8, "Ag": 25.5, "Ca": 14.1, "Br": 41.0}}, "structure": {"cell": {"a": 4.457, "b": 20.186, "c": 14.309}, "sites": [["Cs", "4a", 0, 0.113, 0], ["Cs", "4a", 0, 0.1319, 0.3741], ["Ag", "4a", 0, 0.4502, 0.2391], ["Ca", "4a", 0, 0.2017, 0.6727], ["Br", "4a", 0, 0.0587, 0.6358], ["Br", "4a", 0, 0.2904, 0.0406], ["Br", "4a", 0, 0.3108, 0.309], ["Br", "4a", 0, 0.3416, 0.6846], ["Br", "4a", 0, 0.5022, 0.4047]], "relaxed_in": "r²SCAN+rVV10", "starting_structure": "a calculated one from the Alexandria database"}, "ground_state": {"method": "r²SCAN+rVV10", "program": "our DFT code", "energy_above_hull_meV_per_atom": 26, "magnetic_order": "none"}, "run_times": {"this_property": ["Our DFT code, r²SCAN+rVV10 single point with Bader charges (18 atoms, 81 k-points): 13 s on 16 vCPUs (AMD EPYC)."]}}